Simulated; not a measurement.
{"formula": "Sn5Te6", "space_group": "R-3m", "property": "band gap", "method": {"name": "HSE06, without phonons or spin–orbit coupling, but for the values that name the coupling", "program": "dft", "known_error": "In our tests HSE06 closed several narrow gaps, of up to 0.3 eV, and an optical one of 0.75 eV. A zero can also be false where the real crystal has a lower symmetry."}, "notes": ["The calculation keeps the crystal's symmetry, so it could miss a gap that needs orbitals or charges to order, or atoms to pair."], "structure": {"cell": {"a": 4.34, "c": 64.353}, "sites": [["Sn", "3a", 0, 0, 0], ["Sn", "6c", 0, 0, 0.2744], ["Sn", "6c", 0, 0, 0.4524], ["Te", "6c", 0, 0, 0.0855], ["Te", "6c", 0, 0, 0.1897], ["Te", "6c", 0, 0, 0.3617]], "relaxed_in": "r²SCAN+rVV10", "starting_structure": "a calculated one, made by putting other elements into a structure from the Materials Project or the Crystallography Open Database and relaxing it with the learned potential PET-OMat"}, "values": {"band_gap_eV": 0.0, "band_gap_with_spin_orbit_eV": 0.0}, "ground_state": {"method": "r²SCAN+rVV10", "program": "dft", "energy_above_hull_meV_per_atom": 0, "band_gap_eV": 0.0, "band_gap_with_spin_orbit_eV": 0.0, "magnetic_order": "none"}, "notes_on_the_results": {"notes": ["When HSE06 is made self-consistent with spin–orbit coupling, there is still no gap."]}, "run_times": {"this_property": ["HSE06 single point with band energies (11 atoms, 49 k-points, bands at 6 k-points): 2.3 min on 16 vCPUs (Intel Xeon 6975P-C).", "r²SCAN+SOC single point with band energies (11 atoms, 100 k-points, with a search for the band edges over many further k-points): 35 s on 16 vCPUs (AMD EPYC).", "HSE06+SOC single point with band energies (11 atoms, 49 k-points, bands at 3 k-points): 7.7 min on 32 vCPUs (AMD EPYC).", "r²SCAN single point, 2 runs (11 atoms): 5 s (49 k-points) and 20 s (361 k-points) on 4 vCPUs (AMD EPYC).", "r²SCAN single point with band energies (11 atoms, 169 k-points, bands at 83 k-points): 18 s on 16 vCPUs (AMD EPYC).", "Together these used 5.0 vCPU-hours."]}}